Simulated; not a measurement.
{"formula": "GaRhS3", "space_group": "Pnma", "property": "Seebeck coefficient against doping and temperature", "of": {"carriers": "holes"}, "method": {"name": "Boltzmann equation at a constant relaxation time, on r²SCAN's bands with spin–orbit coupling", "program": "The DFT code and BoltzTraP2 26.3.1", "known_error": "In our only tests with gaps over 1 eV in r²SCAN, on three oxides and TiCoSb, whose gaps reach 2.2 eV, it fell short of all 14 measured coefficients, typically by a third. Our checks add no k-points between the lines that a note describes, so a value can occasionally be off by several times what they show, above all where many bands cross near an edge, as in a supercell."}, "notes": ["Each mass is that of one parabolic band with as many holes and the same conductivity or Seebeck coefficient.", "The values without an axis are for grains of all orientations side by side.", "While one sign of carrier conducts, the coefficient depends on how the relaxation time changes with energy, and not on its length. The second set of values has scattering in proportion to the density of states, which in doped crystals missed measurements by more, nearly always falling short, and sometimes had the wrong sign.", "Doping only moves the Fermi level in the static crystal's bands, which is crude at 10²¹ per cm³. Phonon drag and polarons are left out, and whether the crystal can be so doped or so heated isn't calculated.", "The remaining notes are on the crystal's structure and ground state.", "The gap in r²SCAN is typically 20 to 30% too narrow, by our tests."], "caution": "Some of these results are doubtful; see the notes after them.", "structure": {"cell": {"a": 9.698, "b": 3.613, "c": 11.928}, "sites": [["Ga", "4c", 0.2435, 0.25, 0.204], ["Rh", "4c", 0.4058, 0.25, 0.8928], ["S", "4c", 0.2586, 0.25, 0.3941], ["S", "4c", 0.3997, 0.25, 0.6901], ["S", "4c", 0.4351, 0.25, 0.0913]], "relaxed_in": "r²SCAN", "starting_structure": "a guess, made by putting other elements into another crystal's structure, and relaxing or resizing it with learned potentials"}, "values": {"net_doping_per_cm3": [1e+18, 1e+19, 1e+20, 1e+21], "seebeck_coefficient_microvolt_per_K": {"300 K": [602, 407, 231, 99], "600 K": [731, 533, 338, 160], "900 K": [785, 588, 390, 201]}, "seebeck_coefficient_with_scattering_by_density_of_states_microvolt_per_K": {"300 K": [503, 306, 123, 48], "600 K": [627, 429, 238, 93], "900 K": [701, 503, 308, 136]}, "seebeck_coefficient_by_axis_microvolt_per_K": {"a": {"300 K": [582, 386, 213, 83], "600 K": [702, 504, 310, 130], "900 K": [753, 556, 358, 169]}, "b": {"300 K": [695, 498, 312, 127], "600 K": [783, 585, 386, 189], "900 K": [818, 620, 421, 223]}, "c": {"300 K": [568, 371, 190, 62], "600 K": [682, 484, 290, 122], "900 K": [746, 548, 351, 170]}}, "conductivity_over_relaxation_time_1e18_per_ohm_m_s": {"300 K": [0.02, 0.2, 1.9, 15], "600 K": [0.015, 0.15, 1.5, 13], "900 K": [0.013, 0.13, 1.3, 12]}, "conductivity_over_relaxation_time_by_axis_1e18_per_ohm_m_s": {"a": {"300 K": [0.017, 0.17, 1.5, 11], "600 K": [0.011, 0.11, 1.0, 8.3], "900 K": [0.0079, 0.079, 0.78, 6.6]}, "b": {"300 K": [0.014, 0.14, 1.6, 23], "600 K": [0.02, 0.2, 2.0, 22], "900 K": [0.021, 0.21, 2.1, 21]}, "c": {"300 K": [0.028, 0.28, 2.5, 13], "600 K": [0.015, 0.15, 1.4, 10], "900 K": [0.01, 0.1, 1.0, 8.2]}}, "undoped_seebeck_coefficient_microvolt_per_K": {"900 K": -3}, "undoped_seebeck_coefficient_with_scattering_by_density_of_states_microvolt_per_K": {"900 K": 318}, "undoped_seebeck_coefficient_by_axis_microvolt_per_K": {"a": {"900 K": -206}, "b": {"900 K": 27}, "c": {"900 K": 146}}, "undoped_conductivity_over_relaxation_time_1e18_per_ohm_m_s": {"900 K": 0.00044}, "undoped_conductivity_over_relaxation_time_by_axis_1e18_per_ohm_m_s": {"a": {"900 K": 0.00032}, "b": {"900 K": 0.00069}, "c": {"900 K": 0.0003}}, "undoped_carriers_of_each_sign_per_cm3": {"900 K": 1.7e+16}, "fermi_level_below_the_valence_band_top_eV": {"300 K": [-0.11, -0.05, 0.02, 0.12], "600 K": [-0.29, -0.18, -0.05, 0.09], "900 K": [-0.51, -0.33, -0.15, 0.05]}, "conductivity_mass_in_electron_masses": {"300 K": [1.4, 1.4, 1.5, 1.8], "600 K": [1.8, 1.8, 1.9, 2.1], "900 K": [2.2, 2.2, 2.2, 2.4]}, "seebeck_mass_in_electron_masses": {"300 K": [2.3, 2.4, 2.7, 3.6], "600 K": [3.1, 3.2, 3.2, 3.4], "900 K": [3.2, 3.2, 3.2, 3.2]}, "highest_power_factor_over_relaxation_time_1e10_W_per_m_K2_s": {"300 K": 16, "600 K": 34, "900 K": 48}, "doping_at_that_power_factor_per_cm3": {"300 K": 6e+20, "600 K": 1e+21, "900 K": 1e+21}, "seebeck_coefficient_at_that_power_factor_microvolt_per_K": {"300 K": 129, "600 K": 160, "900 K": 201}, "gap_of_these_bands_eV": 1.71}, "ground_state": {"method": "r²SCAN", "program": "dft", "energy_above_hull_meV_per_atom": 0, "magnetic_order": "none"}, "notes_on_the_results": {"notes": ["The bands have a gap of 1.71 eV, against a gap of 1.72 eV without spin–orbit coupling.", "Within 0.3 eV of their top, the valence bands have maxima at Γ (one valley), at a point near k = (0.5, 0.19, 0.5) (2 valleys, 0.09 eV lower), at a point near k = (0.5, 0.19, 0) (2 valleys, 0.20 eV lower) and at a point near k = (0.5, 0.19, 0) (2 valleys, 0.22 eV lower). Here k is in the reciprocal axes of the conventional cell. Valleys with a barrier of under 15 meV between them count as one. Where two bands cross, the interpolation can make the crossing look like a valley.", "The sums count the calculated bands' states within 1.2 eV of the band edges, with BoltzTraP2's limit on the Fermi function's argument (fd._FD_XMAX) set to 60. For the second set, our script finds the mean squared velocity at each energy in bins of 0.005 meV, on up to eight randomly shifted k-meshes.", "BoltzTraP2 interpolated the bands from 810 k-points that symmetry leaves distinct, and misses further points near the edges by about 1 meV. The crystal's lattice planes lie up to 11.9 Å apart, so each k-point near a band edge was put on a line of 16 across the zone, at right angles to those planes. As a check, the sums were repeated with lines of half as many, and with a Fourier series that is smoother from one line to the next, each time with other random shifts. That changes the given tables of Seebeck coefficients and conductivities by 1% or less, with a coefficient's size taken as at least 86 μV/K and at most 500.", "The undoped values hang on the gap, and the coefficient above all on the assumption that electrons and holes have the same relaxation time. At 900 K the two sets disagree even in its sign, so the bands alone don't settle it. At 900 K they hold only for a perfect crystal, since a real one's defects can outnumber so few carriers. At 300 and 600 K so few carriers cross the gap that they aren't given.", "The highest power factor is sought among the dopings of 10¹⁷ to 10²¹ per cm³ that give the coefficient the carriers' own sign, and leave the Fermi level within 0.5 eV of the gap. At 600 and 900 K it is still rising at one of those limits."]}, "run_times": {"this_property": ["r²SCAN+SOC single point with band energies, 3 runs (20 atoms, 24 k-points): from 18 s (bands at 28 k-points) to 64 s (bands at 99 k-points) on 16 vCPUs (AMD EPYC), summing to 2.4 min.", "r²SCAN+SOC single point with band energies, 3 runs (20 atoms, 24 k-points): from 4.8 min (bands at 199 k-points) to 4.9 min (bands at 200 k-points) on 16 vCPUs (Intel Xeon), summing to 14 min.", "BoltzTraP2, band interpolation and Boltzmann transport, 3 runs (20 atoms, 22 bands): from 15 s (430 irreducible k-points) to 21 s (810 irreducible k-points) on 4 vCPUs (Intel Xeon), summing to 53 s.", "BoltzTraP2, band interpolation and search for valleys (20 atoms, 22 bands, 217 irreducible k-points): 3 s on 4 vCPUs (AMD EPYC).", "Together these used 4.6 vCPU-hours."]}}